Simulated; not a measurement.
{"material": "amorphous SiO₂/largely crystalline HfO₂ with an oxide layer of 50% Dy and 50% Ra", "family": "dipole layers between amorphous silica and largely crystalline hafnia", "design": {"dopant": "Dy", "codopant": "Ra", "share": 50}, "added_cations_1e14_per_cm2": {"Dy": 3.63, "Ra": 3.63}, "method": "Learned potentials made this structure. NEP89 quenched the two films, and PET-MAD relaxed them, and then, with every mass set to 25 u, melted the middle of the stack at 5000 K, held it at 3200 K for 4.5 ps, cooled it to 1400 K in 9 ps and then to 100 K, and relaxed it. r²SCAN in our DFT code at 500 eV (PAW, Γ point, dipole correction) then relaxed it for up to 12 steps, towards 0.12 eV/Å. Atoms tagged 0 stayed where the potentials put them, and those tagged 2 moved as one body. The undoped stacks' and crystalline oxides' values were calculated beforehand in our DFT code, with the same PAW files. A threshold shift is the vacuum step of a blank, which is the same stack with a layer of HfO₂, less this stack's. The learned potential is poor for open 4f shells, so it melted Y in place of Dy, and only the DFT relaxation tells the two apart. There Dy is trivalent, with its 4f electrons held in the core, so their levels are left out of the gap.", "check_against_measurements": "This method missed its check: for six elements, differences between mean shifts were 0.32 V off, where 0.25 was allowed and predicting no change gives 0.44. That supports a large change's direction, and not its size. The other quantities are unchecked. Measured with Dy alone, in other stacks: about −0.25 V from a 1 nm cap, of which an unknown share reached the interface (Van Elshocht et al., Journal of Vacuum Science and Technology B 27, 209, 2009). No measured shift was compared for Ra.", "limits": "There is no silicon channel, gate metal or fixed charge, and the layer was put at the interface by hand. The potentials have no explicit long-range electrostatics. PET-MAD's energies favour large dipoles more than r²SCAN's do, so it probably exaggerates differences between layers. The slab's free faces can set its gap. The melt's height is fixed by an assumed volume for each oxide, which the added thickness mostly repeats.", "note": "This is one small glass. Its step scatters from glass to glass by 0.6 to 1.2 V, depending on the layer, so only the mean of many is a prediction. A state's shares are as our DFT code divides it among the atoms, and another division would give other shares.", "caution": "Some of these results are doubtful; see the notes after them.", "zero_of_the_shifts": "The blank only adds HfO₂ to HfO₂, which should shift nothing, yet its vacuum step lies 0.26 ± 0.05 V from that of the stack with no layer, for an unknown cause. So the zero of these shifts is unsure by about that much, and those from the blank were mostly more negative than the measured ones.", "threshold_shift_of_all_cells_V": {"mean": -0.805, "standard_error": 0.084, "cells": 126, "mean_from_the_stack_with_no_layer": -0.534}, "r2SCAN": {"vacuum_step_hafnia_less_silica_eV": -0.406, "slab_gap_eV": 3.78, "highest_filled_state_shares": {"Si": 0.0, "O": 0.95, "Hf": 0.04, "Ra": 0.0, "Dy": 0.0}, "lowest_empty_state_shares": {"Si": 0.03, "O": 0.57, "Hf": 0.25, "Ra": 0.12, "Dy": 0.03}, "threshold_shift_V": -1.615, "largest_force_left_eV_per_angstrom": 0.097, "dopants": {"Dy": {"effective_coordination_number": 4.9, "oxygen_bond_angstrom": 2.245, "share_of_its_oxygens_on_Si": 0.62, "share_of_its_oxygens_on_Hf": 0.5}, "Ra": {"effective_coordination_number": 6.28, "oxygen_bond_angstrom": 2.82, "share_of_its_oxygens_on_Si": 0.08, "share_of_its_oxygens_on_Hf": 0.96}}, "Si_O_Si_bridges": 41, "oxygens_on_one_Si": 14, "O_O_bonds": 0}, "structure_from_the_learned_potentials": {"cell_angstrom": [10.5, 10.5, 29.0], "elements": "Si O O Si O O Si O O O O O O O O O O O Si Si O Si O O O O Si Si O O Si O O Si Si O Si O Si Si O O O O Si Si O O O O O O O Si Si O O O Si Si Si O O Si O O O Si O O O Si O Hf Hf O Hf O O O Hf O O Hf O O O O O O Hf Hf Hf O O O O Hf O Hf Hf O O Hf Hf O O Hf O Hf Hf O Hf O Hf O Hf O O O O O Hf O O Hf O O O Hf O O O O O O O O O O O Hf O Hf O Ra Ra Dy O O O O O Ra Dy O O O Dy O Dy Ra", "tags": "110110010111001001101111011001000100010100000111100100100011011010001010111222122112212221121211222211121221122221121111221122121121211221221112111111111111111111", "positions_angstrom": [[3.581, 1.91, 11.406], [3.499, 6.635, 9.654], [6.627, 9.704, 5.2], [8.254, 1.792, 12.728], [5.526, 5.636, 11.231], [6.718, 4.893, 7.394], [4.509, 2.993, 8.107], [5.878, 2.979, 8.984], [7.6, 8.615, 7.492], [2.521, 2.571, 10.374], [2.964, 5.394, 11.959], [6.926, 10.034, 9.857], [5.556, 5.339, 5.057], [1.045, 4.351, 5.718], [3.957, 9.759, 9.642], [8.348, 3.036, 8.057], [1.243, 9.675, 5.331], [7.633, 4.861, 9.841], [0.006, 3.544, 13.916], [0.204, 8.68, 6.107], [4.199, 7.666, 12.012], [6.332, 0.56, 11.01], [7.334, 1.376, 14.005], [8.936, 8.07, 9.581], [4.457, 6.346, 7.176], [7.386, 1.794, 11.363], [4.011, 6.291, 11.158], [7.862, 9.688, 6.277], [9.864, 2.401, 6.02], [0.624, 4.624, 10.211], [4.021, 10.445, 8.217], [7.293, 3.114, 5.609], [2.915, 6.08, 5.084], [1.064, 3.162, 9.743], [3.371, 5.82, 8.239], [4.822, 3.277, 6.528], [7.117, 3.914, 8.638], [10.054, 10.311, 9.722], [1.555, 5.878, 5.973], [6.969, 6.126, 10.594], [3.652, 4.265, 8.656], [3.831, 10.454, 5.096], [1.917, 5.953, 7.554], [3.85, 1.557, 8.306], [6.113, 4.17, 6.055], [10.4, 0.588, 11.084], [6.534, 7.381, 9.645], [10.128, 4.301, 15.328], [4.994, 1.437, 10.761], [1.891, 1.73, 5.949], [5.171, 9.845, 7.235], [10.153, 0.071, 15.778], [8.015, 0.734, 6.765], [0.844, 2.901, 6.454], [6.246, 0.101, 14.003], [9.223, 9.119, 5.599], [2.683, 10.059, 7.381], [0.941, 3.118, 8.067], [10.382, 8.782, 9.263], [7.44, 8.624, 9.116], [2.395, 0.167, 5.894], [6.946, 9.355, 14.767], [0.598, 4.876, 13.143], [8.362, 2.306, 6.586], [0.913, 10.147, 11.893], [4.749, 7.971, 5.177], [0.517, 7.113, 5.716], [4.431, 6.442, 5.562], [6.162, 10.181, 12.396], [0.293, 8.938, 7.714], [0.087, 2.103, 10.591], [5.069, 9.499, 5.636], [0.313, 7.749, 16.17], [5.835, 2.219, 19.698], [10.216, 7.696, 18.145], [3.597, 9.085, 22.124], [4.714, 7.336, 22.413], [6.079, 0.334, 23.885], [4.92, 0.483, 20.242], [3.596, 5.59, 22.124], [4.712, 0.335, 22.41], [9.88, 4.013, 20.324], [2.36, 5.95, 15.147], [7.378, 9.079, 23.513], [3.597, 2.088, 22.122], [9.855, 7.115, 20.228], [8.847, 5.582, 22.124], [6.124, 2.08, 21.926], [8.522, 0.329, 23.935], [7.027, 4.317, 18.845], [5.323, 5.777, 19.348], [2.129, 9.084, 23.517], [0.38, 6.226, 14.904], [3.273, 3.837, 23.936], [5.023, 5.084, 14.078], [4.812, 3.96, 20.27], [8.522, 3.828, 23.934], [4.712, 3.838, 22.41], [8.527, 7.331, 23.941], [7.374, 2.079, 23.511], [2.979, 1.33, 14.198], [5.481, 7.278, 17.634], [2.082, 1.343, 17.176], [2.126, 2.086, 23.512], [3.705, 7.002, 16.542], [0.83, 3.836, 23.886], [8.849, 9.079, 22.124], [6.837, 7.887, 16.228], [3.743, 2.839, 12.749], [9.966, 7.331, 22.416], [9.962, 3.831, 22.411], [0.878, 9.074, 21.933], [7.377, 5.58, 23.513], [8.334, 8.182, 17.504], [1.368, 10.072, 16.622], [3.278, 7.338, 23.943], [0.948, 5.325, 19.697], [4.411, 7.244, 20.292], [4.092, 5.124, 17.547], [4.93, 7.627, 15.146], [6.125, 9.077, 21.929], [6.085, 7.331, 23.887], [3.173, 3.163, 17.431], [1.789, 3.807, 18.763], [6.08, 3.834, 23.885], [2.126, 5.586, 23.516], [9.3, 0.574, 12.38], [0.874, 2.079, 21.928], [7.417, 6.414, 15.137], [3.213, 4.55, 13.773], [6.125, 5.581, 21.928], [4.857, 2.355, 17.922], [0.875, 5.58, 21.931], [1.608, 6.88, 18.7], [2.89, 8.717, 17.01], [3.273, 0.337, 23.935], [8.846, 2.078, 22.121], [7.915, 6.499, 11.843], [0.835, 7.33, 23.892], [0.831, 0.336, 23.886], [9.798, 5.561, 18.263], [8.418, 5.432, 19.774], [0.364, 9.606, 18.402], [9.963, 0.33, 22.411], [7.53, 1.46, 19.08], [7.14, 9.392, 19.623], [2.792, 9.309, 19.66], [10.342, 6.205, 11.399], [7.034, 6.79, 19.75], [0.901, 7.965, 10.232], [3.139, 0.577, 12.245], [1.134, 2.4, 13.926], [2.002, 10.136, 14.624], [9.964, 2.057, 18.308], [10.443, 9.653, 13.892], [3.339, 3.121, 15.375], [0.036, 7.458, 13.368], [9.086, 3.092, 13.185], [6.027, 6.877, 13.394], [4.878, 0.688, 14.597], [2.746, 9.102, 11.173], [6.571, 3.827, 15.982]]}, "structure_after_r2SCAN": {"cell_angstrom": [10.5, 10.5, 29.0], "elements": "Si O O Si O O Si O O O O O O O O O O O Si Si O Si O O O O Si Si O O Si O O Si Si O Si O Si Si O O O O Si Si O O O O O O O Si Si O O O Si Si Si O O Si O O O Si O O O Si O Hf Hf O Hf O O O Hf O O Hf O O O O O O Hf Hf Hf O O O O Hf O Hf Hf O O Hf Hf O O Hf O Hf Hf O Hf O Hf O Hf O O O O O Hf O O Hf O O O Hf O O O O O O O O O O O Hf O Hf O Ra Ra Dy O O O O O Ra Dy O O O Dy O Dy Ra", "tags": "110110010111001001101111011001000100010100000111100100100011011010001010111222122112212221121211222211121221122221121111221122121121211221221112111111111111111111", "positions_angstrom": [[3.532, 1.914, 11.396], [3.531, 6.695, 9.589], [6.627, 9.704, 5.2], [8.221, 1.856, 12.629], [5.534, 5.642, 11.136], [6.718, 4.893, 7.394], [4.509, 2.993, 8.107], [5.879, 2.982, 8.974], [7.6, 8.615, 7.492], [2.486, 2.548, 10.33], [2.939, 5.461, 11.824], [6.898, 10.056, 9.815], [5.556, 5.339, 5.057], [1.045, 4.351, 5.718], [3.931, 9.767, 9.642], [8.348, 3.036, 8.057], [1.243, 9.675, 5.331], [7.666, 4.864, 9.811], [-0.021, 3.559, 13.806], [0.204, 8.68, 6.107], [4.248, 7.695, 11.95], [6.3, 0.595, 10.966], [7.273, 1.502, 13.907], [8.936, 8.121, 9.592], [4.457, 6.346, 7.176], [7.358, 1.838, 11.26], [4.036, 6.337, 11.086], [7.862, 9.688, 6.277], [9.864, 2.401, 6.02], [0.632, 4.646, 10.167], [4.021, 10.445, 8.217], [7.293, 3.114, 5.609], [2.915, 6.08, 5.084], [1.047, 3.174, 9.737], [3.371, 5.82, 8.239], [4.822, 3.277, 6.528], [7.117, 3.914, 8.638], [10.043, 10.364, 9.659], [1.555, 5.878, 5.973], [6.985, 6.132, 10.54], [3.652, 4.265, 8.656], [3.831, 10.454, 5.096], [1.917, 5.953, 7.554], [3.85, 1.557, 8.306], [6.113, 4.17, 6.055], [10.359, 0.625, 11.046], [6.547, 7.388, 9.6], [10.083, 4.286, 15.228], [4.953, 1.46, 10.745], [1.891, 1.73, 5.949], [5.171, 9.845, 7.235], [10.145, 0.188, 15.647], [8.015, 0.734, 6.765], [0.844, 2.901, 6.454], [6.223, 0.19, 13.949], [9.223, 9.119, 5.599], [2.683, 10.059, 7.381], [0.941, 3.118, 8.067], [10.386, 8.822, 9.267], [7.438, 8.648, 9.114], [2.395, 0.167, 5.894], [6.984, 9.495, 14.725], [0.62, 4.887, 13.07], [8.362, 2.306, 6.586], [0.854, 10.161, 11.83], [4.749, 7.971, 5.177], [0.517, 7.113, 5.716], [4.431, 6.442, 5.562], [6.167, 10.219, 12.352], [0.293, 8.938, 7.714], [0.04, 2.144, 10.568], [5.069, 9.499, 5.636], [0.341, 7.896, 15.917], [5.885, 2.229, 19.431], [10.318, 7.778, 17.938], [3.623, 9.128, 21.843], [4.741, 7.38, 22.132], [6.106, 0.377, 23.604], [4.973, 0.528, 19.959], [3.622, 5.633, 21.844], [4.738, 0.379, 22.13], [9.934, 4.084, 20.027], [2.348, 6.04, 15.011], [7.404, 9.122, 23.233], [3.623, 2.131, 21.842], [9.943, 7.152, 19.937], [8.874, 5.626, 21.844], [6.15, 2.123, 21.646], [8.548, 0.373, 23.655], [7.116, 4.467, 18.473], [5.44, 5.836, 19.132], [2.156, 9.127, 23.237], [0.355, 6.249, 14.809], [3.299, 3.88, 23.656], [5.036, 5.178, 13.893], [4.876, 3.994, 19.98], [8.548, 3.871, 23.654], [4.738, 3.881, 22.13], [8.553, 7.374, 23.661], [7.401, 2.122, 23.23], [2.903, 1.386, 14.238], [5.531, 7.326, 17.459], [2.292, 1.384, 16.552], [2.153, 2.129, 23.232], [3.742, 7.064, 16.375], [0.857, 3.879, 23.606], [8.875, 9.122, 21.843], [6.888, 7.941, 16.084], [3.663, 2.878, 12.699], [9.992, 7.374, 22.135], [9.988, 3.874, 22.131], [0.904, 9.118, 21.653], [7.403, 5.623, 23.233], [8.418, 8.158, 17.314], [1.399, 10.103, 16.398], [3.305, 7.381, 23.663], [1.029, 5.339, 19.413], [4.446, 7.255, 20.033], [4.157, 5.155, 17.308], [4.976, 7.702, 14.986], [6.152, 9.12, 21.649], [6.111, 7.374, 23.606], [3.28, 3.249, 17.212], [1.798, 3.787, 18.463], [6.107, 3.877, 23.604], [2.153, 5.629, 23.236], [9.239, 0.608, 12.315], [0.9, 2.123, 21.648], [7.489, 6.508, 14.957], [3.219, 4.652, 13.652], [6.151, 5.624, 21.648], [4.95, 2.391, 17.632], [0.901, 5.623, 21.65], [1.714, 6.868, 18.369], [2.949, 8.785, 16.772], [3.299, 0.38, 23.654], [8.872, 2.122, 21.84], [7.941, 6.525, 11.768], [0.862, 7.374, 23.611], [0.857, 0.379, 23.605], [9.923, 5.62, 17.951], [8.516, 5.504, 19.457], [0.462, 9.66, 18.197], [9.989, 0.373, 22.131], [7.6, 1.57, 18.817], [7.244, 9.441, 19.389], [2.9, 9.321, 19.403], [10.328, 6.244, 11.332], [7.127, 6.844, 19.594], [0.908, 8.001, 10.213], [3.097, 0.594, 12.231], [1.055, 2.377, 13.84], [1.936, 10.084, 14.405], [9.876, 2.324, 17.752], [10.368, 9.63, 13.817], [3.365, 3.287, 15.199], [0.024, 7.432, 13.244], [9.06, 3.169, 13.028], [6.07, 6.942, 13.276], [4.834, 0.73, 14.521], [2.737, 9.142, 11.238], [6.566, 3.883, 15.791]]}, "notes_on_the_results": {"known_limit": "Where our DFT code holds a lanthanide's 4f shell in the core, it uses pslibrary's PAW files with an added f projector. That projector was set by agreement with VASP, so a repeat in VASP isn't wholly independent. "}, "run_times": ["melt and quench of 2 cells with the learned potential PET-MAD, 64 runs (162 atoms): 3,016 to 5,166 s each on 4 vCPUs (AMD EPYC, Intel Xeon).", "r²SCAN relaxation in our DFT code, 126 runs (162 atoms): 286 to 3,027 s each on 16 vCPUs (AMD EPYC, Intel Xeon).", "HSE06 single point in our DFT code, 4 runs (162 atoms): 567 to 840 s each on 16 vCPUs (AMD EPYC)."]}